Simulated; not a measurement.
{"formula": "Bi2Ta3S6", "space_group": "P6_3/mcm", "property": "relaxed structure and formation energy", "method": {"name": "r²SCAN", "program": "dft", "known_error": "On compounds other than oxides and halides in our tests, it missed measured formation enthalpies by 0.06 eV per atom and volumes by 1.6% on average. Its competing phases and elements may have used any of our builds. Put on one zero, their energies agreed within 0.13 meV per atom in nine of ten, but about one magnetic run in fifty ended in another state."}, "notes": ["A learned potential took the relaxation's first steps, and DFT finished it. No distortion of lower symmetry was looked for, except any that an order of spins or orbitals brings, so the crystal may be unstable against one.", "The values with spin–orbit coupling rest on a further run, with no atom moved. All the others leave it out.", "The hull is built from a list of measured and predicted phases of these elements, in the same method. Most of those were relaxed by a learned potential and then loosely by DFT, which in a few left the potential's cell as it was.", "In our tests the cohesive energies of 22 transition metals missed by 0.4 eV per atom on average, and a compound carries its elements' errors in proportion.", "Without spin–orbit coupling, which lowers free atoms of Tl, Pb, Bi and Po, the cohesive energy is too high.", "The states at the Fermi level are averaged over about 0.1 eV.", "A label such as S1 counts that element's sites, in the structure's order.", "Our list of phases has no other structure of this formula, so none was compared."], "values": {"formation_energy_eV_per_atom": -1.022, "energy_above_hull_meV_per_atom": 0, "cohesive_energy_eV_per_atom": 5.22, "band_gap_eV": 0.0, "states_at_fermi_level_per_eV_per_atom": 0.3, "unenhanced_sommerfeld_coefficient_mJ_per_K2_per_mol_of_atoms": 0.71, "density_g_per_cm3": 7.68, "volume_Å3_per_atom": 22.68, "magnetic_order": "none", "formation_energy_with_spin_orbit_eV_per_atom": -1.026, "band_gap_with_spin_orbit_eV": 0.0, "states_at_fermi_level_with_spin_orbit_per_eV_per_atom": 0.32, "dimensions_of_bonding": 3, "is_polar": false, "nearest_neighbours_Å": {"Ta–S": 2.46, "Bi–S": 2.83}, "neighbours": {"Bi": "2 S at 2.83 Å (180° apart) and 3 Bi at 3.32 Å", "Ta": "6 S (2 at 2.46 and 4 at 2.47 Å) and 6 Ta (2 at 3.25 and 4 at 3.35 Å) [TaS₆ trigonal prism]", "S1": "3 Ta at 2.46 Å", "S2": "3 Ta at 2.47 Å and 1 Bi at 2.83 Å"}, "lowest_mixture_of_other_formulas": [{"formula": "Ta27S50", "space_group": "P1", "share_of_atoms": 0.778, "formation_energy_eV_per_atom": -1.228, "structure_is_from": "the Materials Project"}, {"formula": "Bi", "share_of_atoms": 0.155}, {"formula": "Bi2S3", "space_group": "Pnma", "share_of_atoms": 0.067, "formation_energy_eV_per_atom": -0.427, "structure_is_from": "the Materials Project"}], "energy_above_that_mixture_meV_per_atom": -38}, "structure": {"cell": {"a": 5.749, "c": 17.434}, "sites": [["Bi", "4d", "1/3", "2/3", 0], ["Ta", "6g", 0.3264, 0, 0.25], ["S", "4e", 0, 0, 0.1587], ["S", "8h", "1/3", "2/3", 0.1622]], "relaxed_in": "r²SCAN", "before_relaxation": {"source": "a calculated one from the Materials Project", "space_group": "P6_3/mcm", "cell": {"a": 5.75, "c": 17.438}, "sites": [["Bi", "4d", "1/3", "2/3", 0], ["Ta", "6g", 0.3264, 0, 0.25], ["S", "4e", 0, 0, 0.1586], ["S", "8h", "1/3", "2/3", 0.162]]}}, "notes_on_the_results": {"notes": ["Through its 6 S, Ta shares edges with 6 Ta. That count leaves out Bi.", "The formation energy is relative to rhombohedral Bi, bcc Ta and orthorhombic S₈.", "The relaxed crystal is itself among the listed phases, one from the Materials Project, and the Materials Project or the COD lists a sample in its space group.", "No lower state came from starting with parallel or opposed spins."]}, "run_times": {"relaxation_and_ground_state": ["r²SCAN single point, 2 runs (22 atoms): 15 s (72 k-points, light settings) and 23 s (32 k-points, spin-polarised) on 4 vCPUs (AMD EPYC).", "r²SCAN single point, 10 runs: from 10 s (22 atoms, 243 k-points) to 33 s (44 atoms, 36 k-points, spin-polarised, light settings) on 16 vCPUs, summing to 3.0 min.", "r²SCAN relaxation, 2 runs (22 atoms): 10 s (147 k-points, 5 steps) and 11 s (243 k-points, 4 steps) on 16 vCPUs (AMD EPYC).", "r²SCAN single point with band energies (22 atoms, 147 k-points, bands at 57 k-points): 16 s on 16 vCPUs (AMD EPYC).", "r²SCAN single point with density of states (22 atoms, 50 k-points, 400-point k-mesh for the density of states): 13 s on 16 vCPUs (AMD EPYC).", "r²SCAN+SOC single point with density of states (22 atoms, 50 k-points, 400-point k-mesh for the density of states): 33 s on 16 vCPUs (AMD EPYC).", "Together these used 73 vCPU-minutes."]}}